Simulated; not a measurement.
{"formula": "BaAl2Te4", "space_group": "P4/nbm", "property": "refractive index and optical absorption", "method": {"name": "r²SCAN+rVV10 by independent particles, moved to HSE06's gap, without excitons, local fields, phonons or spin–orbit coupling", "program": "dft", "known_error": "In our tests on 54 crystals with direct gaps over 1.2 eV, it missed the refractive index measured below the gap by 3% on average, while Abbe numbers were about a quarter too high, and absorption near the edge was often only half the measured."}, "notes": ["If p, d or f levels of Te form a band edge, spin–orbit coupling mixes them, which can brighten a weak or forbidden transition, though not one that parity forbids.", "The onsets share the error of HSE06's gap. In our tests on 150 semiconductors to which it gave 1 to 4 eV, HSE06 missed the measured gap by 0.3 eV on average, and was up to about 1 eV too narrow in ionic ones.", "The remaining notes are on the crystal's structure and ground state.", "The gap in r²SCAN+rVV10 is typically 20 to 30% too narrow, by our tests.", "With spin–orbit coupling a gap in r²SCAN+rVV10 is usually too narrow, so it needn't be nearer the real one than the gap without."], "caution": "Some of these results are doubtful; see the notes after them.", "structure": {"origin_choice": 2, "cell": {"a": 8.551, "c": 6.709}, "sites": [["Ba", "2a", 0.25, 0.25, 0], ["Al", "2c", 0.75, 0.25, 0], ["Al", "2d", 0.75, 0.25, 0.5], ["Te", "8m", 0.0821, 0.9179, 0.2513]], "relaxed_in": "r²SCAN+rVV10", "starting_structure": "a measured one from the Crystallography Open Database"}, "values": {"refractive_index_at_long_wavelengths": 2.54, "electronic_permittivity": 6.45, "refractive_index_at_589_nm": 2.74, "refractive_index_at_589_nm_by_polarisation": {"across c": 2.67, "along c": 2.88}, "birefringence_at_long_wavelengths": 0.16, "birefringence_at_589_nm": 0.207, "abbe_number": null, "onset_of_direct_absorption_at_1_per_μm_eV": 3.2, "onset_above_band_gap_eV": 0.94, "onset_of_direct_absorption_at_10_per_μm_eV": 3.43, "direct_absorption_at_589_nm_per_μm": 0, "efficiency_of_an_ideal_solar_cell_0.5_μm_thick_by_direct_absorption_percent": 3.2}, "ground_state": {"method": "r²SCAN+rVV10", "program": "dft", "energy_above_hull_meV_per_atom": 0, "magnetic_order": "none"}, "notes_on_the_results": {"notes": ["Every transition is moved up by 0.32 eV, which makes the least direct gap 2.26 eV, as in HSE06. That is also its band gap.", "The transition across r²SCAN+rVV10's least direct gap, at Γ, is weak: its Kane energy 2|p|²/m is 0.03 eV, as a mean over polarisations (0.00 across c and 0.10 along c). The first transition at that point whose mean Kane energy is 1 eV or more lies 1.46 eV higher.", "Direct absorption that is under 1 per μm, but can still matter in a thick piece, begins at the least direct gap of 2.26 eV.", "The polarisations' onsets lie close together: their spread, from where one reaches 1 per μm to where all do, is 0.05 eV.", "Up to 9 eV, the mean ε₂, smoothed, has a peak of 15 at 5.1 eV.", "The mean index rises by 0.1802 from 656 to 486 nm, for an Abbe number of 9.7, which doesn't count, since the crystal absorbs at or near those wavelengths.", "Sunlight (AM1.5G) offers 9.6 mA/cm² above the band gap of 2.26 eV, of which a film 500 nm thick on a mirror, with no reflection at its front, absorbs 1.8. With only the radiative loss of a perfect absorber with that gap, a film's efficiency would be 3.2%.", "Spin–orbit coupling, which is left out, narrows the least direct gap by 0.26 eV, and may move the onsets by as much. The absorption at 589 nm could then be much stronger."]}, "run_times": {"this_property": ["HSE06 single point with band energies (14 atoms, 36 k-points, bands at 1 k-point): 29 s on 16 vCPUs (AMD EPYC).", "r²SCAN+rVV10 single point with independent-particle optics, 2 runs (14 atoms, 54 k-points): 57 s (1 k-point for the optics, 39 empty bands) and 9.3 min (94 empty bands) on 4 vCPUs (AMD EPYC).", "Together these used 49 vCPU-minutes."]}}